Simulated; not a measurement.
{"formula": "AsO2", "space_group": "Pnma", "property": "electric field gradients and quadrupole couplings", "method": {"name": "r²SCAN+rVV10", "program": "our DFT code", "known_error": "In our tests on 74 crystals, 83 quadrupole couplings of various elements lay typically 10% from the measured ones, and within 25% four times in five, though small ones can be far off."}, "notes": ["The gradients are for atoms at rest. Vzz is the tensor's principal value of largest size. A coupling is the size of eQVzz/h, for the isotope's tabulated quadrupole moment Q (Stone, IAEA, INDC(NDS)-0833, 2021). A site's number counts its element's sites in the structure's order.", "The remaining notes are on the crystal's structure and ground state.", "The gap in r²SCAN+rVV10 is typically 20 to 30% too narrow, by our tests."], "caution": "The crystal's structure or ground state is in some doubt; see the notes after the results.", "values": {"sites": {"As1": {"Vzz_1e21_V_per_m2": -12.1, "asymmetry": 0.28, "Vzz_axis": "towards a neighbouring O", "isotope": "75As", "quadrupole_coupling_size_MHz": 90.9, "highest_NQR_line_MHz": 46.1}, "As2": {"Vzz_1e21_V_per_m2": -24.7, "asymmetry": 0.09, "Vzz_axis": "at 53° to its shortest bond (to O)", "isotope": "75As", "quadrupole_coupling_size_MHz": 186, "highest_NQR_line_MHz": 93.1}, "O1": {"Vzz_1e21_V_per_m2": 13.3, "asymmetry": 0.74, "isotope": "17O", "quadrupole_coupling_size_MHz": 8.21, "highest_NQR_line_MHz": 2.27}, "O2": {"Vzz_1e21_V_per_m2": 14.9, "asymmetry": 0.04, "isotope": "17O", "quadrupole_coupling_size_MHz": 9.24, "highest_NQR_line_MHz": 2.77}, "O3": {"Vzz_1e21_V_per_m2": 13.7, "asymmetry": 0.7, "isotope": "17O", "quadrupole_coupling_size_MHz": 8.5, "highest_NQR_line_MHz": 2.36}}}, "structure": {"cell": {"a": 8.459, "b": 5.242, "c": 7.251}, "sites": [["As", "4c", 0.0722, 0.25, 0.173], ["As", "4c", 0.2665, 0.25, 0.8043], ["O", "4c", 0.2495, 0.25, 0.0555], ["O", "4c", 0.4069, 0.25, 0.4433], ["O", "8d", 0.0846, 0.5045, 0.321]], "relaxed_in": "r²SCAN+rVV10", "starting_structure": "a measured one from the Crystallography Open Database"}, "ground_state": {"method": "r²SCAN+rVV10", "program": "our DFT code", "energy_above_hull_meV_per_atom": 0, "magnetic_order": "none"}, "notes_on_the_results": {"notes": ["By Löwdin's projections, As1's p orbital along the axis of Vzz holds 0.65 electrons, and the two across it 0.66 each on average; As2's p orbital along the axis of Vzz holds 0.88 electrons, and the two across it 0.55 each on average. These counts move charge from anions to cations, so they compare only between sites with like neighbours, and to about 0.03 electron. In our tests such counts followed large changes of a gradient, but not always those of about 10%.", "The remaining notes are on the crystal's structure and ground state.", "Only estimates put some other structures of this formula higher, so one may still be lower. They rest partly on a stored DFT result in ABINIT's r²SCAN, shifted by a fit to the scale of our DFT code's r²SCAN+rVV10, and partly on structures that a learned potential relaxed, and DFT didn't."]}, "run_times": {"this_property": ["Our DFT code, r²SCAN+rVV10 single point with electric field gradients (24 atoms, 120 k-points): 6 s on 16 vCPUs (AMD EPYC).", "Our DFT code, r²SCAN+rVV10 single point (24 atoms, 120 k-points): 14 s on 16 vCPUs (AMD EPYC).", "Together these used 5.3 vCPU-minutes."]}}